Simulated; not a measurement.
{"formula": "CoS", "space_group": "P4/m", "property": "magnetic ordering temperature, exchange couplings and magnons", "method": {"name": "r²SCAN linear response, with a classical Monte Carlo", "program": "The DFT code and UppASD 6.0.2", "known_error": "On insulators it came within a fifth of the measured ordering temperature for 10 of 16 in our first test, but within a quarter for only 3 of 11 in a second, where it gave 0.5 to 5 times the measured one."}, "notes": ["These values belong to the calculated collinear order, which may well not be the real one, and another order would have others.", "The spins are turned slightly, with all the electrons free to relax, and the energy is mapped on E = −Σ J e·e over pairs of unit vectors, so a positive J favours parallel spins.", "The response is on a k-mesh of 45 points, with 332 empty bands and a smearing of 0.05 eV.", "The model leaves out anisotropy, which can hold a collinear order against a small gain.", "The Curie–Weiss temperature is much rougher than an ordering temperature, and can have the wrong sign where couplings compete.", "The spins' sizes are as the DFT code shares out the whole cell's spin among its atoms, which gives them much of what they induce around them.", "A coupling's neighbours are the number of such pairs that an atom of its first site has, on average.", "With the same couplings, quantum spins S would have mean-field and Curie–Weiss temperatures (S + 1)/S times as large as these classical ones.", "An element's sites are numbered as they come in the structure.", "The remaining notes are on the crystal's structure and ground state.", "r²SCAN's large moments can open a gap in a chalcogenide or pnictide of Fe, Co or Ni that is really a metal, as FeSe is, though a real gap may also be over twice as wide.", "r²SCAN can choose the wrong magnetic order, or give one to a crystal that really has none."], "caution": "Some of these results are doubtful; see the notes after them.", "values": {"neel_temperature_K": null, "mean_field_temperature_K": null, "curie_weiss_temperature_K": -930, "model_keeps_the_order": false, "magnon_bandwidth_meV": null, "mean_spins_as_shares_of_the_whole_spin_μB": {"Co1": 2.17, "Co2": 2.19}, "chief_couplings": [{"pair": "Co1–Co1", "distance_Å": 2.71, "neighbours": 1, "spins": "opposed", "J_meV": -44.7}, {"pair": "Co1–Co1", "distance_Å": 3.7, "neighbours": 2, "spins": "opposed", "J_meV": -21.7}, {"pair": "Co1–Co2", "distance_Å": 2.8, "neighbours": 1, "spins": "opposed", "J_meV": -60.5}, {"pair": "Co1–Co2", "distance_Å": 2.8, "neighbours": 1, "spins": "parallel", "J_meV": -34.9}, {"pair": "Co1–Co2", "distance_Å": 3.79, "neighbours": 1, "spins": "opposed", "J_meV": -23.2}, {"pair": "Co1–Co2", "distance_Å": 3.79, "neighbours": 1, "spins": "parallel", "J_meV": -12.3}, {"pair": "Co1–Co2", "distance_Å": 3.85, "neighbours": 1, "spins": "opposed", "J_meV": -10.8}, {"pair": "Co1–Co2", "distance_Å": 3.85, "neighbours": 1, "spins": "parallel", "J_meV": -6.2}, {"pair": "Co2–Co2", "distance_Å": 3.7, "neighbours": 2, "spins": "opposed", "J_meV": -5.7}, {"pair": "Co2–Co2", "distance_Å": 4.32, "neighbours": 2, "spins": "opposed", "J_meV": -36.3}, {"pair": "Co2–Co2", "distance_Å": 4.83, "neighbours": 1, "spins": "opposed", "J_meV": -11.6}]}, "measured": ["Measured on CoS (P63/mmc): Curie-Weiss temperature -632 K.", "Measured on CoS (P63/mmc): Curie-Weiss temperature -645 K."], "structure": {"cell": {"a": 9.886, "c": 3.701}, "sites": [["Co", "4j", 0.0714, 0.3827, 0], ["Co", "4k", 0.1174, 0.714, 0.5], ["S", "4j", 0.1619, 0.59, 0], ["S", "4k", 0.1106, 0.2594, 0.5]], "relaxed_in": "r²SCAN", "starting_structure": "a calculated one from the Alexandria database"}, "ground_state": {"method": "r²SCAN", "program": "dft", "energy_above_hull_meV_per_atom": 147, "magnetic_order": "antiferromagnetic"}, "notes_on_the_results": {"notes": ["In this calculation it is an insulator.", "All of one atom's couplings add up to: Co1 +120, Co2 +142 meV. In such a sum each counts as positive where it favours this order. The model fades them out between 7 and 14 Å, and each sum is of the faded ones, though the chief couplings are given whole. Pairs that the crystal's symmetry relates have different couplings in this order, which no Heisenberg model on a rigid lattice would give. One cause may be that the order strains the cell, so that the pairs' lengths differ from those listed by up to 0.03 Å. The couplings are therefore averaged for all but the magnons, and then add up to: Co1 +70.2, Co2 +92.6 meV. In the model, parallel spins lie 161 meV per spin above this order, with the structure held.", "Cooled in UppASD, the model ends in a spiral or canted state, 9.8 meV per spin below this order. That gain is 19.4% of the cooled state's energy. In that state the Co1–Co2 pairs at 2.80 Å that are parallel in this order have a mean cosine of −0.62, and the Co1–Co2 pairs at 3.79 Å that are parallel in this order have a mean cosine of −0.62.", "In a classical Monte Carlo (UppASD) the cooled state orders at 144 K, against 447 K in mean field. Since that state isn't the collinear order that was calculated, neither of its temperatures is given as a value. Couplings from small turns may not hold so far from the calculated order, so they suggest only that turning some spins would lower it.", "The remaining notes are on the crystal's structure and ground state.", "The crystal lies 147 meV per atom above another structure of this formula, one from our own calculations in space group F-43m.", "Another structure of this formula, one from the Materials Project in space group P6_3/mmc, lies 8 meV per atom below the crystal.", "In its magnetic order, a distortion shifts atoms by up to 0.04 Å, which is averaged out in the structure that is given."]}, "run_times": {"this_property": ["r²SCAN single point (32 atoms, 24 k-points, spin-polarised, light settings): 11 s on 16 vCPUs (Intel Xeon).", "r²SCAN single point with exchange couplings (32 atoms, 45 k-points, spin-polarised): 30 min on 32 vCPUs (Intel Xeon).", "UppASD, classical Heisenberg Monte Carlo temperature scan with the model's ground state and spin waves (16 spins and 1,948 couplings per cell, supercells of some thousands of spins): 39 s on 16 vCPUs (AMD EPYC).", "Together these used 16 vCPU-hours."]}}